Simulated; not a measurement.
{"formula": "PuHBr2", "space_group": "P6_3/mmc", "property": "effective masses", "method": {"name": "r²SCAN+rVV10 without spin–orbit coupling or phonons, as the bare bands' conductivity masses, averaged over each edge's carriers at 300 K", "program": "The DFT code and BoltzTraP2 26.3.1"}, "notes": ["A carrier's mass is the harmonic mean over directions.", "The distance to the next band is the least at one k-point, among the states within 0.1 eV of the edge.", "The masses are averaged over magnetic domains.", "The moments are held in their order, which a real crystal may have lost at 300 K. Another order, even of nearly the same energy, can halve or double a heavy mass.", "Values are capped at 50 mₑ. A heavier mass is only rough, and the interpolation's noise can make it far too light.", "The magnetic cell is 4 times as large as the crystal's primitive cell. That folds the bands, so the next band can be the same one, brought from another wavevector.", "In reality an actinide's 5f bands are much changed by spin–orbit coupling and by correlation, which are left out, so the figures for any edge that is made of them are only a rough guide.", "The remaining notes are on the crystal's structure and ground state.", "A partly filled 5f shell has several states in r²SCAN, and a calculation can end in one that is up to 0.1 eV per atom above the lowest, with another gap and another ranking of the magnetic orders.", "r²SCAN puts the filled 5f levels of plutonium too high and the empty ones too low, so the real gap may be much wider than r²SCAN's, as it was by 1.5 to 2 eV in our tests of three dioxides.", "With spin–orbit coupling a gap in r²SCAN+rVV10 is usually too narrow, so it needn't be nearer the real one than the gap without.", "r²SCAN+rVV10 can choose the wrong magnetic order, or give one to a crystal that really has none."], "caution": "Some of these results are doubtful; see the notes after them.", "structure": {"cell": {"a": 3.937, "c": 13.955}, "sites": [["Pu", "2b", 0, 0, 0.25], ["H", "2c", "1/3", "2/3", 0.25], ["Br", "4f", "1/3", "2/3", 0.6112]], "relaxed_in": "r²SCAN+rVV10", "starting_structure": "a calculated one, made by putting other elements into a structure from the Materials Project or the Crystallography Open Database and relaxing it with the learned potential PET-OMat"}, "values": {"electron_mass_mₑ": 29, "electron_masses_by_direction_mₑ": {"in the ab plane": 21, "along c": "over 50"}, "electron_density_of_states_mass_mₑ": 20, "effective_density_of_conduction_states_at_300_K_per_cm3": 2.2e+21, "distance_to_the_next_conduction_band_of_its_spin_eV": 0.0, "hole_mass_mₑ": 26, "hole_masses_by_direction_mₑ": {"in the ab plane": 18, "along c": "over 50"}, "hole_density_of_states_mass_mₑ": 17, "effective_density_of_valence_states_at_300_K_per_cm3": 1.8e+21, "distance_to_the_next_valence_band_of_its_spin_eV": 0.0}, "ground_state": {"method": "r²SCAN+rVV10", "program": "dft", "energy_above_hull_meV_per_atom": 0, "magnetic_order": "antiferromagnetic", "kind_of_order_is_decided_in_this_method": false}, "notes_on_the_results": {"notes": ["Electrons: 20.9 mₑ in the ab plane and 140 along c, with a harmonic mean of 29.2. Their density-of-states mass, with all bands and valleys, is 20.0 mₑ. At the edge's own wavevector, the next band of its spin lies 0.02 eV higher. Among the states within 0.1 eV of the edge, that vertical distance falls to zero.", "Holes: 17.8 mₑ in the ab plane and 520 along c, with a harmonic mean of 26.3. Their density-of-states mass, with all bands and valleys, is 17.1 mₑ. At the edge's own wavevector, the next band of its spin lies 0.03 eV lower. Among the states within 0.1 eV of the edge, that vertical distance falls to zero.", "The gap of these bands, 0.67 eV, is well under HSE06's, 3.15, so their edges may be other states than the real ones, or have other shapes.", "A check of the slopes at some points suggests that the interpolation makes the electrons about 9% too heavy.", "The remaining notes are on the crystal's structure and ground state.", "The ground state's moments on plutonium are the spins alone, without the orbital moments that spin–orbit coupling brings. The real moments on plutonium, and their order, may be quite different, or they may vanish.", "The magnetic order is undecided, since the lowest states are too close to rank with confidence.", "In its magnetic order, a distortion shifts atoms by up to 0.03 Å, which is averaged out in the structure that is given."], "on_the_method": {"known_error": "We have no test on magnets or on bands as narrow as its electrons' and holes', whose masses depend strongly on the functional, and whose real carriers often hop as small polarons."}}, "run_times": {"this_property": ["r²SCAN+rVV10 single point with band energies, 8 runs (32 atoms, 48 k-points, spin-polarised): from 7.8 min to 21 min (both of those: bands at 160 k-points) on 16 vCPUs, summing to 2.0 h.", "BoltzTraP2, band interpolation and Boltzmann transport (32 atoms, 32 bands, 127 irreducible k-points): 8 s on 4 vCPUs (AMD EPYC).", "Together these used 33 vCPU-hours."]}}